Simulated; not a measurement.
{"pair": "O–Se", "atomic_numbers": [8, 34], "series": ["Short-range repulsion between O and another atom", "Short-range repulsion between Se and another atom"], "about": "The energy of two neutral atoms as they're pushed together, over that of the separate atoms in the same method. It sets how an ion scatters and slows in plasma etching, sputtering and implantation. Each value is that of the lowest electronic state found with the nuclei at rest. A real collision can be too fast to stay in that state, and can eject electrons, and in a solid the neighbours change the last few eV.", "method": "All-electron calculations in PySCF, spin-unrestricted, with scalar relativity (spin-free X2C), Gaussian nuclei, density fitting and no spin–orbit coupling. The basis is Dyall's uncontracted all-electron triple-zeta one, to which we added even-tempered diffuse functions, and d and f functions in its gaps. It has no counterpoise correction. Of the functionals, r²SCAN is the main one, and only ωB97M-V has a term for dispersion.", "search": "At each distance r²SCAN searched the spins and the numbers of filled σ, π, δ and φ orbitals, in the like double-zeta basis, with real orbitals and the symmetry C2v. It moved one electron at a time, tried the neighbouring distances' configurations and orbitals, and tried opposite spins on the two atoms. The other methods ranked up to twelve of its configurations within 2 eV of its lowest, in that basis. Its own lowest few and each of theirs were then run in the triple-zeta basis, where each method gives its lowest. They all start from r²SCAN's orbitals, so they can miss a state that it puts higher or lacks, as where Hartree–Fock would part the two spins further, or slide into another of the same symmetry. No solution's stability was tested, so one may be a saddle point, and too high. For each free atom, up to eight within 2 eV were run in every method. A d-block atom was also run from every high-spin filling of its s and d orbitals, and of their hybrids. Under about 100 eV, Hartree–Fock then made a like search of its own for the pair, and gives the lower of its two results. MP2 and CCSD(T) weren't run on that search's states.", "correlated_methods": "CCSD(T) is unrestricted MP2 in the triple-zeta basis, plus the difference between CCSD(T) and MP2 in the double-zeta one, without its highest empty orbitals. For the pair it's the lowest over the configurations that are lowest in r²SCAN, ωB97M-V or MP2. A run with an amplitude over 0.6 has broken down, and isn't counted, for the pair or for an atom. CCSD(T) also needs the same Hartree–Fock determinant in both bases. So under 100 eV it isn't given where a jump in the difference between their MP2 correlation energies suggests otherwise, as at about 0.2% of points. MP2 and CCSD(T) correlate the outer 32 of the 42 electrons, and are given only at distances where a gap still lies between those and the rest. In MP2 tests of four heavy pairs that freeze shallow shells, that raised the repulsion by up to 4% at 20 to 110 eV, and by up to 16% at a few eV.", "formulas": "ZBL, Kr–C and Molière aren't calculations of this pair. They're the general screened Coulomb formulas that simulators of sputtering and implantation use, with the last two on Firsov's screening length, as in SDTrimSP's manual (Mutzke et al., report IPP 2019-02).", "numerical_checks": "A sample of 89 pairs was searched again, about twice as widely. Atoms with open d shells are the hardest to search, and there is one such atom in 39 of those pairs, and two in 14. Of the sample's 1845 distances, the second search was over 0.05 eV lower at 5 (at worst by 0.08 eV, for Mg–La at 2.2 Å, or 4% of its energy of 2.11 eV), and the first at 4 (at worst by 0.12 eV, for Br–Zr at 2 Å, or 7.1% of its energy of -1.67 eV). At 24 test geometries of 12 pairs, a much finer grid, exact integrals on the same density, and dropping fewer nearly dependent functions each moved r²SCAN's repulsion by at most 0.004 eV, and at most 0.7%.", "lab_check": "This sort of pair hasn't been checked against measurements, which we have only for pairs of noble gases. Pairs of noble gases missed our check against 26 curves of 14 pairs, which were fitted to the scattering of fast beams between 1954 and 1974, and mostly come from one review (Leonas, Sov. Phys. Usp. 15, 266 (1973)). At the middles of those curves, from 0.4 to 78 eV, r²SCAN's closest approach is off by a mean 5.4% (the mark was 5%, the signed mean is +3.7% and the worst 13%), CCSD(T)'s by 5.4% and the ZBL formula's by 9.7%. In its changes between pairs, of a mean 0.61 Å, r²SCAN is off by 21% (the mark was a third), with the right sign in 219 of the 222 over 0.1 Å.", "free_atoms_in_r²SCAN": {"O": {"spin": 2, "highest_filled_level_eV": -7.9}, "Se": {"spin": 2, "highest_filled_level_eV": -5.98}}, "energies_eV": [{"distance_Å": 0.15, "r²SCAN": 9131.8, "LDA": 9121.5, "PBE0": 9130.2, "ωB97M-V": 9132.6, "Hartree–Fock": 9135.2, "MP2": 9131.3, "CCSD(T)": 9131.4, "ZBL": 9259.1, "Kr–C": 9319.5, "Molière": 8937.7}, {"distance_Å": 0.2, "r²SCAN": 5240.9, "LDA": 5231.4, "PBE0": 5239.5, "ωB97M-V": 5241.6, "Hartree–Fock": 5244.1, "MP2": 5239.9, "CCSD(T)": 5239.9, "ZBL": 5347.8, "Kr–C": 5424.0, "Molière": 5236.1}, {"distance_Å": 0.25, "r²SCAN": 3358.4, "LDA": 3348.9, "PBE0": 3357.4, "ωB97M-V": 3359.5, "Hartree–Fock": 3363.9, "MP2": 3358.7, "CCSD(T)": 3358.9, "ZBL": 3353.0, "Kr–C": 3441.9, "Molière": 3370.7}, {"distance_Å": 0.3, "r²SCAN": 2246.8, "LDA": 2238.9, "PBE0": 2246.5, "ωB97M-V": 2248.5, "Hartree–Fock": 2253.8, "MP2": 2248.5, "CCSD(T)": 2249.0, "ZBL": 2221.3, "Kr–C": 2309.8, "Molière": 2313.8}, {"distance_Å": 0.35, "r²SCAN": 1525.5, "LDA": 1519.0, "PBE0": 1525.1, "ωB97M-V": 1526.6, "Hartree–Fock": 1530.5, "MP2": 1526.1, "CCSD(T)": 1526.5, "ZBL": 1532.5, "Kr–C": 1612.2, "Molière": 1662.6}, {"distance_Å": 0.4, "r²SCAN": 1064.4, "LDA": 1058.8, "PBE0": 1064.2, "ωB97M-V": 1065.4, "Hartree–Fock": 1069.0, "MP2": 1064.7, "CCSD(T)": 1065.0, "ZBL": 1091.3, "Kr–C": 1159.1, "Molière": 1235.3}, {"distance_Å": 0.45, "r²SCAN": 763.3, "LDA": 758.3, "PBE0": 763.1, "ωB97M-V": 764.2, "Hartree–Fock": 767.1, "MP2": 763.5, "CCSD(T)": 763.9, "ZBL": 797.3, "Kr–C": 853.0, "Molière": 940.9}, {"distance_Å": 0.5, "r²SCAN": 560.3, "LDA": 555.6, "PBE0": 560.1, "ωB97M-V": 561.0, "Hartree–Fock": 563.8, "MP2": 560.4, "CCSD(T)": 560.8, "ZBL": 595.0, "Kr–C": 639.9, "Molière": 730.1}, {"distance_Å": 0.6, "r²SCAN": 321.3, "LDA": 317.2, "PBE0": 321.1, "ωB97M-V": 321.8, "Hartree–Fock": 324.9, "MP2": 321.4, "CCSD(T)": 321.7, "ZBL": 348.4, "Kr–C": 377.1, "Molière": 457.6}, {"distance_Å": 0.7, "r²SCAN": 193.6, "LDA": 190.1, "PBE0": 193.6, "ωB97M-V": 194.3, "Hartree–Fock": 197.7, "MP2": 193.6, "CCSD(T)": 194.4, "ZBL": 214.8, "Kr–C": 233.4, "Molière": 297.4}, {"distance_Å": 0.8, "r²SCAN": 114.2, "LDA": 111.2, "PBE0": 114.2, "ωB97M-V": 114.8, "Hartree–Fock": 117.9, "MP2": 114.1, "CCSD(T)": 114.8, "ZBL": 137.6, "Kr–C": 150.0, "Molière": 198.1}, {"distance_Å": 0.9, "r²SCAN": 64.33, "LDA": 61.9, "PBE0": 64.37, "ωB97M-V": 64.81, "Hartree–Fock": 67.51, "MP2": 64.19, "CCSD(T)": 64.81, "ZBL": 90.79, "Kr–C": 99.28, "Molière": 134.2}, {"distance_Å": 1.0, "r²SCAN": 34.1, "LDA": 32.03, "PBE0": 34.17, "ωB97M-V": 34.5, "Hartree–Fock": 36.94, "MP2": 33.97, "CCSD(T)": 34.5, "ZBL": 61.34, "Kr–C": 67.28, "Molière": 92.15}, {"distance_Å": 1.1, "r²SCAN": 16.27, "LDA": 14.45, "PBE0": 16.37, "ωB97M-V": 16.61, "Hartree–Fock": 18.98, "MP2": 16.16, "CCSD(T)": 16.65, "ZBL": 42.27, "Kr–C": 46.45, "Molière": 63.93}, {"distance_Å": 1.2, "r²SCAN": 5.995, "LDA": 4.321, "PBE0": 6.117, "ωB97M-V": 6.3, "Hartree–Fock": 8.715, "MP2": 5.92, "CCSD(T)": 6.37, "ZBL": 29.62, "Kr–C": 32.55, "Molière": 44.73}, {"distance_Å": 1.3, "r²SCAN": 0.243, "LDA": -1.344, "PBE0": 0.392, "ωB97M-V": 0.53, "Hartree–Fock": 3.073, "MP2": 0.2, "CCSD(T)": 0.633, "ZBL": 21.07, "Kr–C": 23.08, "Molière": 31.52}, {"distance_Å": 1.4, "r²SCAN": -2.816, "LDA": -4.357, "PBE0": -2.634, "ωB97M-V": -2.525, "Hartree–Fock": 0.19, "MP2": -2.831, "CCSD(T)": -2.405, "ZBL": 15.2, "Kr–C": 16.52, "Molière": 22.34}, {"distance_Å": 1.5, "r²SCAN": -4.279, "LDA": -5.798, "PBE0": -4.057, "ωB97M-V": -3.962, "Hartree–Fock": -1.053, "MP2": -4.273, "CCSD(T)": -3.847, "ZBL": 11.1, "Kr–C": 11.92, "Molière": 15.92}], "closest_approach": {"about": "The turning point of a head-on collision with that energy in the centre-of-mass frame, by interpolating each method's energies.", "values": [{"energy_eV": 1, "distance_Å": {"r²SCAN": 1.283, "LDA": 1.251, "PBE0": 1.286, "ωB97M-V": 1.289, "Hartree–Fock": 1.363, "MP2": 1.281, "CCSD(T)": 1.291, "ZBL": 2.403, "Kr–C": 2.311, "Molière": 2.357}, "formulas'_errors_in_%_of_r²SCAN's_distance": {"ZBL": 87.4, "Kr–C": 80.2, "Molière": 83.8}, "of_the_methods_but_Hartree–Fock": {"spread_in_%_of_r²SCAN's_distance": 3.1, "against_ZBL": "all stop the atoms closer together"}}, {"energy_eV": 3, "distance_Å": {"r²SCAN": 1.244, "LDA": 1.219, "PBE0": 1.247, "ωB97M-V": 1.249, "Hartree–Fock": 1.302, "MP2": 1.243, "CCSD(T)": 1.251, "ZBL": 1.959, "Kr–C": 1.942, "Molière": 2.01}, "formulas'_errors_in_%_of_r²SCAN's_distance": {"ZBL": 57.4, "Kr–C": 56.1, "Molière": 61.5}, "of_the_methods_but_Hartree–Fock": {"spread_in_%_of_r²SCAN's_distance": 2.6, "against_ZBL": "all stop the atoms closer together"}}, {"energy_eV": 10, "distance_Å": {"r²SCAN": 1.154, "LDA": 1.137, "PBE0": 1.155, "ωB97M-V": 1.157, "Hartree–Fock": 1.184, "MP2": 1.153, "CCSD(T)": 1.158, "ZBL": 1.534, "Kr–C": 1.555, "Molière": 1.639}, "formulas'_errors_in_%_of_r²SCAN's_distance": {"ZBL": 32.9, "Kr–C": 34.7, "Molière": 42.0}, "of_the_methods_but_Hartree–Fock": {"spread_in_%_of_r²SCAN's_distance": 1.8, "against_ZBL": "all stop the atoms closer together"}}, {"energy_eV": 30, "distance_Å": {"r²SCAN": 1.019, "LDA": 1.009, "PBE0": 1.019, "ωB97M-V": 1.021, "Hartree–Fock": 1.033, "MP2": 1.018, "CCSD(T)": 1.021, "ZBL": 1.196, "Kr–C": 1.223, "Molière": 1.314}, "formulas'_errors_in_%_of_r²SCAN's_distance": {"ZBL": 17.4, "Kr–C": 20.1, "Molière": 29.0}, "of_the_methods_but_Hartree–Fock": {"spread_in_%_of_r²SCAN's_distance": 1.1, "against_ZBL": "all stop the atoms closer together"}}, {"energy_eV": 100, "distance_Å": {"r²SCAN": 0.824, "LDA": 0.819, "PBE0": 0.824, "ωB97M-V": 0.825, "Hartree–Fock": 0.83, "MP2": 0.824, "CCSD(T)": 0.825, "ZBL": 0.876, "Kr–C": 0.898, "Molière": 0.978}, "formulas'_errors_in_%_of_r²SCAN's_distance": {"ZBL": 6.3, "Kr–C": 9.0, "Molière": 18.7}, "of_the_methods_but_Hartree–Fock": {"spread_in_%_of_r²SCAN's_distance": 0.7, "against_ZBL": "all stop the atoms closer together"}}, {"energy_eV": 300, "distance_Å": {"r²SCAN": 0.613, "LDA": 0.611, "PBE0": 0.613, "ωB97M-V": 0.614, "Hartree–Fock": 0.616, "MP2": 0.613, "CCSD(T)": 0.613, "ZBL": 0.63, "Kr–C": 0.647, "Molière": 0.698}, "formulas'_errors_in_%_of_r²SCAN's_distance": {"ZBL": 2.7, "Kr–C": 5.4, "Molière": 13.8}, "of_the_methods_but_Hartree–Fock": {"spread_in_%_of_r²SCAN's_distance": 0.5, "against_ZBL": "all stop the atoms closer together"}}, {"energy_eV": 1000, "distance_Å": {"r²SCAN": 0.4091, "LDA": 0.4083, "PBE0": 0.4091, "ωB97M-V": 0.4092, "Hartree–Fock": 0.4098, "MP2": 0.4091, "CCSD(T)": 0.4092, "ZBL": 0.4136, "Kr–C": 0.4236, "Molière": 0.4385}, "formulas'_errors_in_%_of_r²SCAN's_distance": {"ZBL": 1.1, "Kr–C": 3.6, "Molière": 7.2}, "of_the_methods_but_Hartree–Fock": {"spread_in_%_of_r²SCAN's_distance": 0.2, "against_ZBL": "all stop the atoms closer together"}}, {"energy_eV": 3000, "distance_Å": {"r²SCAN": 0.2637, "LDA": 0.2633, "PBE0": 0.2636, "ωB97M-V": 0.2637, "Hartree–Fock": 0.2639, "MP2": 0.2637, "CCSD(T)": 0.2637, "ZBL": 0.263, "Kr–C": 0.2666, "Molière": 0.2647}, "formulas'_errors_in_%_of_r²SCAN's_distance": {"ZBL": -0.3, "Kr–C": 1.1, "Molière": 0.4}, "of_the_methods_but_Hartree–Fock": {"spread_in_%_of_r²SCAN's_distance": 0.2, "against_ZBL": "all stop the atoms farther apart"}}]}, "momentum_transfer_cross_section": {"about": "The classical scattering integral of 1 − cos θ over the impact area, at that energy in the centre-of-mass frame, by our own quadrature. A calculated curve counts only where it's positive, so the pair's attraction is left out. The nuclear stopping is the energy that the moving atom loses to one at rest, integrated over the impact area, and so is that area times half its loss in a head-on collision. It's for the elements' mean masses, and leaves out electronic stopping.", "values": [{"energy_eV": 100, "area_Å²": {"r²SCAN": 2.49, "LDA": 2.46, "PBE0": 2.49, "ωB97M-V": 2.5, "Hartree–Fock": 2.53, "MP2": 2.49, "CCSD(T)": 2.5, "ZBL": 2.94, "Kr–C": 3.1, "Molière": 3.65}, "formulas'_errors_in_%_of_r²SCAN's_area": {"ZBL": 18.3, "Kr–C": 24.4, "Molière": 46.6}, "nuclear_stopping": {"O on Se": {"energy_in_the_laboratory_eV": 120, "eV_Å²": {"r²SCAN": 83.9, "ZBL": 99.2}}, "Se on O": {"energy_in_the_laboratory_eV": 594, "eV_Å²": {"r²SCAN": 414.0, "ZBL": 490.0}}}}, {"energy_eV": 300, "area_Å²": {"r²SCAN": 1.5, "LDA": 1.49, "PBE0": 1.5, "ωB97M-V": 1.5, "Hartree–Fock": 1.51, "MP2": 1.5, "CCSD(T)": 1.5, "ZBL": 1.58, "Kr–C": 1.67, "Molière": 1.97}, "formulas'_errors_in_%_of_r²SCAN's_area": {"ZBL": 5.6, "Kr–C": 11.3, "Molière": 31.6}, "nuclear_stopping": {"O on Se": {"energy_in_the_laboratory_eV": 361, "eV_Å²": {"r²SCAN": 152.0, "ZBL": 160.0}}, "Se on O": {"energy_in_the_laboratory_eV": 1781, "eV_Å²": {"r²SCAN": 748.0, "ZBL": 790.0}}}}, {"energy_eV": 1000, "area_Å²": {"r²SCAN": 0.701, "LDA": 0.697, "PBE0": 0.701, "ωB97M-V": 0.701, "Hartree–Fock": 0.703, "MP2": 0.701, "CCSD(T)": 0.701, "ZBL": 0.72, "Kr–C": 0.758, "Molière": 0.849}, "formulas'_errors_in_%_of_r²SCAN's_area": {"ZBL": 2.8, "Kr–C": 8.2, "Molière": 21.2}, "nuclear_stopping": {"O on Se": {"energy_in_the_laboratory_eV": 1203, "eV_Å²": {"r²SCAN": 236.0, "ZBL": 243.0}}, "Se on O": {"energy_in_the_laboratory_eV": 5936, "eV_Å²": {"r²SCAN": 1170.0, "ZBL": 1200.0}}}}, {"energy_eV": 3000, "area_Å²": {"r²SCAN": 0.313, "LDA": 0.312, "PBE0": 0.312, "ωB97M-V": 0.313, "Hartree–Fock": 0.313, "MP2": 0.313, "CCSD(T)": 0.313, "ZBL": 0.312, "Kr–C": 0.324, "Molière": 0.334}, "formulas'_errors_in_%_of_r²SCAN's_area": {"ZBL": -0.3, "Kr–C": 3.8, "Molière": 6.8}, "nuclear_stopping": {"O on Se": {"energy_in_the_laboratory_eV": 3608, "eV_Å²": {"r²SCAN": 316.0, "ZBL": 315.0}}, "Se on O": {"energy_in_the_laboratory_eV": 17808, "eV_Å²": {"r²SCAN": 1560.0, "ZBL": 1560.0}}}}]}, "electronic_states": {"about": "In r²SCAN. The screening is the energy as a share of the bare nuclei's repulsion. The spin is the excess of electrons with one spin over those with the other, or 2S. Where S² is well over S(S + 1), the determinant mixes several spin states, and its spin needn't be the true ground state's. Other methods' spins are given where their lowest configuration's differs. A dipole is positive if the second atom's end is. The next configuration's energy is over the lowest's, and is given only where one that was run lies within 1 eV. It has to differ in its numbers of σ, π, δ or φ electrons, or of doubly filled orbitals.", "values": [{"distance_Å": 0.15, "screening": 0.35, "electrons": "18 σ, 20 π, 4 δ", "spin": 0, "S²": 0.0, "highest_filled_level_eV": -2.56, "dipole_D": -5.8, "spin_in_other_methods": {"Hartree–Fock": 2}, "next_configuration_eV": 0.14, "starts_tried": 17}, {"distance_Å": 0.2, "screening": 0.268, "electrons": "18 σ, 20 π, 4 δ", "spin": 0, "S²": 0.0, "highest_filled_level_eV": -3.02, "dipole_D": -5.16, "spin_in_other_methods": {"Hartree–Fock": 2}, "next_configuration_eV": 0.57, "starts_tried": 16}, {"distance_Å": 0.25, "screening": 0.214, "electrons": "18 σ, 20 π, 4 δ", "spin": 0, "S²": 0.0, "highest_filled_level_eV": -3.25, "dipole_D": -4.35, "spin_in_other_methods": {"Hartree–Fock": 2}, "next_configuration_eV": 0.76, "starts_tried": 16}, {"distance_Å": 0.3, "screening": 0.172, "electrons": "20 σ, 18 π, 4 δ", "spin": 2, "S²": 2.0, "highest_filled_level_eV": -3.25, "dipole_D": -1.74, "starts_tried": 18}, {"distance_Å": 0.35, "screening": 0.136, "electrons": "20 σ, 18 π, 4 δ", "spin": 2, "S²": 2.0, "highest_filled_level_eV": -3.79, "dipole_D": -0.68, "starts_tried": 19}, {"distance_Å": 0.4, "screening": 0.109, "electrons": "20 σ, 18 π, 4 δ", "spin": 2, "S²": 2.0, "highest_filled_level_eV": -4.32, "dipole_D": 0.32, "next_configuration_eV": 0.98, "starts_tried": 15}, {"distance_Å": 0.45, "screening": 0.0877, "electrons": "19 σ, 19 π, 4 δ", "spin": 2, "S²": 2.01, "highest_filled_level_eV": -3.56, "dipole_D": -1.06, "next_configuration_eV": 0.24, "starts_tried": 17}, {"distance_Å": 0.5, "screening": 0.0715, "electrons": "18 σ, 20 π, 4 δ", "spin": 0, "S²": 0.0, "highest_filled_level_eV": -3.25, "dipole_D": -5.32, "spin_in_other_methods": {"Hartree–Fock": 2}, "next_configuration_eV": 0.26, "starts_tried": 14}, {"distance_Å": 0.6, "screening": 0.0492, "electrons": "18 σ, 20 π, 4 δ", "spin": 0, "S²": 0.0, "highest_filled_level_eV": -3.71, "dipole_D": -4.7, "next_configuration_eV": 0.43, "starts_tried": 9}, {"distance_Å": 0.7, "screening": 0.0346, "electrons": "20 σ, 18 π, 4 δ", "spin": 2, "S²": 2.01, "highest_filled_level_eV": -3.85, "dipole_D": -2.61, "next_configuration_eV": 0.71, "starts_tried": 16}, {"distance_Å": 0.8, "screening": 0.0233, "electrons": "20 σ, 18 π, 4 δ", "spin": 2, "S²": 2.01, "highest_filled_level_eV": -4.27, "dipole_D": -2.0, "starts_tried": 12}, {"distance_Å": 0.9, "screening": 0.0148, "electrons": "20 σ, 18 π, 4 δ", "spin": 2, "S²": 2.01, "highest_filled_level_eV": -4.19, "dipole_D": -1.4, "starts_tried": 9}, {"distance_Å": 1.0, "screening": 0.00871, "electrons": "20 σ, 18 π, 4 δ", "spin": 2, "S²": 2.01, "highest_filled_level_eV": -4.33, "dipole_D": -0.81, "starts_tried": 8}, {"distance_Å": 1.1, "screening": 0.00457, "electrons": "20 σ, 18 π, 4 δ", "spin": 2, "S²": 2.01, "highest_filled_level_eV": -4.6, "dipole_D": -0.21, "starts_tried": 8}, {"distance_Å": 1.2, "screening": 0.00184, "electrons": "20 σ, 18 π, 4 δ", "spin": 2, "S²": 2.01, "highest_filled_level_eV": -4.92, "dipole_D": 0.37, "starts_tried": 16}, {"distance_Å": 1.3, "screening": 8.07e-05, "electrons": "20 σ, 18 π, 4 δ", "spin": 2, "S²": 2.01, "highest_filled_level_eV": -5.28, "dipole_D": 0.88, "starts_tried": 15}, {"distance_Å": 1.4, "screening": -0.00101, "electrons": "20 σ, 18 π, 4 δ", "spin": 2, "S²": 2.01, "highest_filled_level_eV": -5.65, "dipole_D": 1.32, "starts_tried": 14}, {"distance_Å": 1.5, "screening": -0.00164, "electrons": "20 σ, 18 π, 4 δ", "spin": 2, "S²": 2.01, "highest_filled_level_eV": -6.01, "dipole_D": 1.66, "starts_tried": 14}]}, "convergence_with_the_basis": [{"distance_Å": 0.25, "r²SCAN_eV": {"double_zeta": 3384.4, "triple_zeta": 3358.4, "quadruple_zeta": 3357.0}, "triple_over_quadruple_in_%": 0.0}, {"distance_Å": 0.6, "r²SCAN_eV": {"double_zeta": 324.7, "triple_zeta": 321.3, "quadruple_zeta": 320.9}, "triple_over_quadruple_in_%": 0.1}, {"distance_Å": 1.0, "r²SCAN_eV": {"double_zeta": 34.42, "triple_zeta": 34.1, "quadruple_zeta": 34.04}, "triple_over_quadruple_in_%": 0.2}, {"distance_Å": 1.2, "r²SCAN_eV": {"double_zeta": 6.137, "triple_zeta": 5.995, "quadruple_zeta": 5.976}, "triple_over_quadruple_in_%": 0.3}], "against_VASP": {"about": "How close VASP's PAW files can come. These are other runs than those above: r²SCAN without spin and with Fermi smearing of 0.3 eV, for the pair and its atoms, so that both codes treat spin and occupations alike. The values are free energies. VASP had its PBE-made files, a cubic box of 11 Å and the stated cutoff. Its error is against PySCF with all electrons, and includes those of its frozen cores, its overlapping spheres, its cutoff and its box, and that of PySCF's basis. The box's reached 3.5% in tests with Cs, at 3 eV. VASP's error is given as a percentage only where the all-electron repulsion is over 3 eV. A null is a run that didn't converge or finish, as VASP's may not where its spheres overlap far.", "values": [{"distance_Å": 0.7, "all_electrons_eV": 191.9, "VASP_eV": {"O and Se at 400 eV": 158.3, "O_h_GW and Se_sv_GW at 900 eV": 239.9}, "error_in_%": {"O and Se at 400 eV": -17.5, "O_h_GW and Se_sv_GW at 900 eV": 25.0}}, {"distance_Å": 0.8, "all_electrons_eV": 112.6, "VASP_eV": {"O and Se at 400 eV": 93.7, "O_h_GW and Se_sv_GW at 900 eV": 128.2}, "error_in_%": {"O and Se at 400 eV": -16.8, "O_h_GW and Se_sv_GW at 900 eV": 13.9}}, {"distance_Å": 0.9, "all_electrons_eV": 62.75, "VASP_eV": {"O and Se at 400 eV": 53.29, "O_h_GW and Se_sv_GW at 900 eV": 67.55}, "error_in_%": {"O and Se at 400 eV": -15.1, "O_h_GW and Se_sv_GW at 900 eV": 7.6}}, {"distance_Å": 1.0, "all_electrons_eV": 32.51, "VASP_eV": {"O and Se at 400 eV": 28.38, "O_h_GW and Se_sv_GW at 900 eV": 33.9}, "error_in_%": {"O and Se at 400 eV": -12.7, "O_h_GW and Se_sv_GW at 900 eV": 4.3}}, {"distance_Å": 1.1, "all_electrons_eV": 14.67, "VASP_eV": {"O and Se at 400 eV": 13.17, "O_h_GW and Se_sv_GW at 900 eV": 15.04}, "error_in_%": {"O and Se at 400 eV": -10.2, "O_h_GW and Se_sv_GW at 900 eV": 2.5}}, {"distance_Å": 1.2, "all_electrons_eV": 4.383, "VASP_eV": {"O and Se at 400 eV": 4.019, "O_h_GW and Se_sv_GW at 900 eV": 4.484}, "error_in_%": {"O and Se at 400 eV": -8.3, "O_h_GW and Se_sv_GW at 900 eV": 2.3}}, {"distance_Å": 1.3, "all_electrons_eV": -1.385, "VASP_eV": {"O and Se at 400 eV": -1.348, "O_h_GW and Se_sv_GW at 900 eV": -1.349}}, {"distance_Å": 1.4, "all_electrons_eV": -4.459, "VASP_eV": {"O and Se at 400 eV": -4.345, "O_h_GW and Se_sv_GW at 900 eV": -4.447}}, {"distance_Å": 1.5, "all_electrons_eV": -5.936, "VASP_eV": {"O and Se at 400 eV": -5.851, "O_h_GW and Se_sv_GW at 900 eV": -5.934}}, {"distance_Å": 1.6, "all_electrons_eV": -6.471, "VASP_eV": {"O and Se at 400 eV": -6.428, "O_h_GW and Se_sv_GW at 900 eV": -6.473}}, {"distance_Å": 1.8, "all_electrons_eV": -6.133, "VASP_eV": {"O and Se at 400 eV": -6.124, "O_h_GW and Se_sv_GW at 900 eV": -6.137}}, {"distance_Å": 2.0, "all_electrons_eV": -5.067, "VASP_eV": {"O and Se at 400 eV": -5.062, "O_h_GW and Se_sv_GW at 900 eV": -5.07}}]}, "run_times": ["a free atom's levels in PySCF, in r²SCAN and then Hartree–Fock, to choose its frozen core, 2 runs (1 atoms): 2 to 7 s each on 16 vCPUs (AMD EPYC).", "all-electron runs of a free atom in PySCF: a search of its configurations in r²SCAN, and then LDA, PBE0, ωB97M-V, Hartree–Fock, MP2 and CCSD(T), 2 runs (1 atoms): 5 to 38 s each on 16 vCPUs (AMD EPYC, Intel Xeon).", "all-electron runs of the pair at each distance in PySCF: a search of its configurations in r²SCAN, and then LDA, PBE0, ωB97M-V, Hartree–Fock, MP2 and CCSD(T) (2 atoms): 2,680 s on 16 vCPUs (AMD EPYC).", "a search of the pair's configurations, in all-electron Hartree–Fock in PySCF (2 atoms): 68 s on 16 vCPUs (AMD EPYC).", "all-electron r²SCAN single points without spin in PySCF, of the pair and its atoms (2 atoms): 46 s on 16 vCPUs (AMD EPYC)."]}